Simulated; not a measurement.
{"formula": "IrBiAs", "space_group": "P2_1/c", "property": "band gap", "method": {"name": "HSE06, without phonons or spin–orbit coupling, but for the values that name the coupling", "program": "dft", "known_error": "In our tests on nine compounds of Pd, Pt or Ir without moments, none an oxide, fluoride or chloride, HSE06 missed the measured gap by 0.3 eV on average, either way."}, "notes": ["In our tests on eight semiconductors of Ru or Ir, HSE06's gaps were 0.3 eV wider than measured on average, and r²SCAN's were the nearer in six.", "HSE06's band edges were sought on its k-mesh, at points where the ground state's bands lie at or near their edges, and where its own levels pointed to a narrower gap. So a place that symmetry doesn't fix is usually taken from those bands, and is only rough.", "The change that spin–orbit coupling makes to the gap is from HSE06 made self-consistent with it.", "Coordinates of k are in the reciprocal axes of the conventional cell."], "values": {"band_gap_eV": 0.38, "gap_type": "indirect", "valence_top_at": "near k = (0.44, 0, −0.26)", "conduction_bottom_at": "zone-boundary point k = (0.5, 0.5, −0.5)", "least_direct_gap_eV": 0.6, "least_direct_gap_at": "near k = (0.42, 0.47, −0.57)", "band_gap_with_spin_orbit_eV": 0.34, "least_direct_gap_with_spin_orbit_eV": 0.47}, "structure": {"cell": {"a": 6.546, "b": 6.465, "c": 6.573, "beta": 113.89}, "sites": [["Ir", "4e", 0.2051, 0.0162, 0.2018], ["Bi", "4e", 0.3464, 0.6293, 0.1345], ["As", "4e", 0.1484, 0.139, 0.8288]], "relaxed_in": "r²SCAN", "starting_structure": "a calculated one from the Alexandria database"}, "ground_state": {"method": "r²SCAN", "program": "dft", "energy_above_hull_meV_per_atom": 0, "band_gap_eV": 0.19, "band_gap_with_spin_orbit_eV": 0.16, "magnetic_order": "none"}, "notes_on_the_results": {"notes": ["The coupling changes the ground state's gap, and its direct gaps on average, by so little that the bands are taken not to be inverted by it."]}, "run_times": {"this_property": ["HSE06 single point with band energies, 12 runs (12 atoms): from 35 s (36 k-points, bands at 7 k-points) to 82 s (64 k-points, bands at 16 k-points) on 16 vCPUs (AMD EPYC), summing to 11 min.", "HSE06+SOC single point with band energies, 4 runs (12 atoms, 36 k-points): from 3.4 min (bands at 4 k-points) to 4.6 min (bands at 15 k-points) on 32 vCPUs (AMD EPYC), summing to 17 min.", "Together these used 12 vCPU-hours."]}}